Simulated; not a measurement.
{"formula": "YAgMo2O8", "space_group": "I-4m2", "property": "effective masses", "method": {"name": "r²SCAN without spin–orbit coupling or phonons, as the bare bands' conductivity masses, averaged over each edge's carriers at 300 K", "program": "The DFT code and BoltzTraP2 26.3.1", "known_error": "In our tests against HSE06 with spin–orbit coupling, r²SCAN's mean masses were 8% off for the electrons of 12 semiconductors and 13% off for the holes of nine, which were mostly too light."}, "notes": ["A carrier's mass is the harmonic mean over directions.", "The distance to the next band is the least at one k-point, among the states within 0.1 eV of the edge.", "The remaining notes are on the crystal's structure and ground state.", "r²SCAN puts Cu's and Ag's filled d levels too high, so such a compound's gap is typically 0.8 to 1.5 eV too narrow, and can close."], "structure": {"cell": {"a": 7.357, "c": 6.527}, "sites": [["Ag", "2a", 0, 0, 0], ["Y", "2c", 0, 0.5, 0.25], ["Mo", "2b", 0, 0, 0.5], ["Mo", "2d", 0, 0.5, 0.75], ["O", "8i", 0.1991, 0, 0.6514], ["O", "8i", 0.3175, 0, 0.0729]], "relaxed_in": "r²SCAN", "starting_structure": "a calculated one from the Alexandria database"}, "values": {"electron_mass_mₑ": 1.1, "electron_masses_by_direction_mₑ": {"in the ab plane": 1.1, "along c": 1.2}, "electron_density_of_states_mass_mₑ": 1.1, "effective_density_of_conduction_states_at_300_K_per_cm3": 2.9e+19, "conduction_bottom_at": "Γ", "distance_to_the_next_conduction_band_eV": 0.41, "hole_mass_mₑ": 2.5, "hole_masses_by_direction_mₑ": {"in the ab plane": 2.4, "along c": 2.6}, "hole_density_of_states_mass_mₑ": 2.2, "effective_density_of_valence_states_at_300_K_per_cm3": 8.3e+19, "valence_top_at": "Γ", "distance_to_the_next_valence_band_eV": 0.77}, "ground_state": {"method": "r²SCAN", "program": "dft", "energy_above_hull_meV_per_atom": 39, "magnetic_order": "none"}, "notes_on_the_results": {"notes": ["The remaining notes are on the crystal's structure and ground state.", "The crystal lies 39 meV per atom above another structure of this formula, one built by analogy with a form of YAgW₂O₈, in space group C2/m."]}, "run_times": {"this_property": ["r²SCAN single point with band energies, 3 runs (12 atoms, 45 k-points): from 12 s (bands at 64 k-points) to 13 s (bands at 40 k-points) on 4 vCPUs, summing to 38 s.", "r²SCAN single point with band energies, 2 runs (12 atoms, 45 k-points, bands at 320 k-points): 21 to 30 s each on 16 vCPUs (AMD EPYC).", "BoltzTraP2, band interpolation and Boltzmann transport (12 atoms, 3 bands, 124 irreducible k-points): 4 s on 4 vCPUs (AMD EPYC).", "Together these used 16 vCPU-minutes."]}}